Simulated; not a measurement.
{"formula": "LaSb", "space_group": "Fm-3m", "property": "the band gap in LAK, TASK, mTASK or HLE17, semilocal stand-ins for a hybrid", "method": {"name": "a meta-GGA made for gaps, starting from the crystal as relaxed in r²SCAN+rVV10", "program": "VASP 6.6.1", "settings": {"functional": "LAK"}, "run_in": "LAK", "in_general": "Each meta-GGA is self-consistent on the ground state's structure and magnetic order, without spin–orbit coupling. In our tests against measured gaps, mean errors for s–p semiconductors and wide-gap insulators were: TASK +0.1 and −0.5 eV, mTASK +0.4 and +0.5, LAK −0.2 and −2.4, HLE17 −0.3 and −1.7, and r²SCAN −0.6 and −2.5. All were low for oxides with empty d shells, and TASK averaged −0.7 in oxides and fluorides. VASP gives the levels, and our own scripts find the band edges. Any check in GPAW calls Libxc through a wrapper of our own for LAK and HLE17, and makes some of its PAW files afresh."}, "values": {"band_gap_in_LAK_in_eV": 0, "excess_of_the_least_direct_gap_over_the_band_gap_in_LAK_in_eV": null}, "structure": {"cell": {"a": 6.532}, "sites": [["La", "4a", 0, 0, 0], ["Sb", "4b", 0.5, 0.5, 0.5]], "relaxed_in": "r²SCAN+rVV10", "starting_structure": "a measured one from the Crystallography Open Database"}, "notes_on_the_results": {"notes": ["Band gap in LAK, by VASP, on the structure that r²SCAN+rVV10 gave: none, as the valence and conduction bands overlap, by at least 0.21 eV. The valence bands' top is at Γ, and the conduction bands' bottom at X.", "Band gap in r²SCAN+rVV10 itself, by our DFT code in the ground state: none, as the valence and conduction bands overlap, by at least 0.21 eV. The valence bands' top is at Γ, and the conduction bands' bottom at X."]}, "run_times": {"this_calculation": ["VASP, LAK ground state and band-edge search (2 atoms, 7×7×7 k-mesh): 64 s on 16 vCPUs (Intel Xeon)."]}}